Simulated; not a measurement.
{"formula": "SiC", "space_group": "P6_3mc", "property": "surface energy and band edges", "of": {"face": "(0 0 0 1)", "terminations": ["Si, with C at 0.63 Å beneath it as cut", "C, with Si at 0.62 Å beneath it as cut"]}, "method": {"name": "r²SCAN on a slab", "program": "dft"}, "notes": ["The cut breaks 12.2 Si–C (1.89 Å) bonds per nm², for the two new faces together.", "The slab's two sides differ, so its energy and stress are their means, and any pair of numbers is in the order of the terminations.", "The slab is bare and stoichiometric. A learned potential (PET-OMat) chose its cut.", "The remaining notes are on the crystal's structure and ground state.", "The gap in r²SCAN is typically 20 to 30% too narrow, by our tests."], "caution": "Some of these results are doubtful; see the notes after them.", "structure": {"cell": {"a": 3.079, "c": 15.106}, "sites": [["Si", "2a", 0, 0, 0], ["Si", "2b", "1/3", "2/3", 0.1668], ["Si", "2b", "1/3", "2/3", 0.8333], ["C", "2a", 0, 0, 0.3746], ["C", "2b", "1/3", "2/3", 0.0418], ["C", "2b", "1/3", "2/3", 0.7083]], "relaxed_in": "r²SCAN", "starting_structure": "a measured one from the Crystallography Open Database", "slab": {"atoms": 24, "thickness_A": 30.2, "surface_cell": {"a": 3.08, "b": 3.08, "gamma": 120.0}}}, "values": {"mean_surface_energy_J_per_m2": null, "ionisation_energy_eV": null, "electron_affinity_eV": null}, "ground_state": {"method": "r²SCAN", "program": "dft", "energy_above_hull_meV_per_atom": 0, "magnetic_order": "none"}, "notes_on_the_results": {"notes": ["As cut, the slab has an electric field inside, from a polar cut or from charge that passes between its sides, and it wasn't relaxed. Another termination of this face needn't have one. Such a field tilts a slab's levels, and makes its energy depend on its thickness. So its figures are unreliable, and none is given as a value.", "The remaining notes are on the crystal's structure and ground state.", "One structure of this formula that might lie lower, SiC (a second form in space group R3m, with 98 atoms in its primitive cell), went uncalculated, so the energy above the hull may be too low."], "on_the_method": {"known_error": "None applies, since it gives no value."}}, "run_times": {"this_property": ["The learned potential PET-OMat, screening and relaxations of candidate slabs, 5 runs: from 42 s (at most 128 atoms, 1 face) to 7.5 min (at most 128 atoms, 12 faces) on 16 vCPUs, summing to 14 min.", "r²SCAN relaxation in a fixed cell, 8 runs (cell with vacuum): from 1.7 min (84 atoms, 8 k-points, 4 steps) to 12 min (144 atoms, 18 k-points, 4 steps) on 16 vCPUs, summing to 44 min.", "r²SCAN single point, 16 runs: from 12 s (24 atoms, 324 k-points, cell with vacuum) to 23 min (144 atoms, 36 k-points, cell with vacuum) on 16 vCPUs, summing to 54 min.", "r²SCAN single point, 7 runs: from 3 s (12 atoms, 98 k-points) to 36 s (24 atoms, 80 k-points) on 4 vCPUs (AMD EPYC), summing to 2.3 min.", "r²SCAN single point with band energies, 2 runs (cell with vacuum): 5.0 min (132 atoms, 12 k-points, bands at 18 k-points) and 12 min (144 atoms, 36 k-points, bands at 14 k-points) on 16 vCPUs (AMD EPYC).", "r²SCAN single point with band energies, 2 runs (12 atoms, bands at 1 k-point): 4 s (128 k-points) and 4 s (98 k-points) on 4 vCPUs (AMD EPYC).", "HSE06 single point, 3 runs: from 20 s (12 atoms, 128 k-points) to 31 min (84 atoms, 8 k-points, cell with vacuum) on 16 vCPUs, summing to 38 min.", "HSE06 single point, unfinished (96 atoms, 8 k-points, cell with vacuum): 5.0 h on 16 vCPUs (AMD EPYC).", "Together these used 125 vCPU-hours.", "These runs were for 6 cuts of its faces together."]}}